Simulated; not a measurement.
{"material": "amorphous Al₁O₀.₆N₀.₆ on monolayer MoTe₂", "family": "amorphous insulators on monolayer channels", "design": {"channel": "MoTe2", "host": "Al", "guest": "Al", "share": 0.5, "nitrogen": 0.5}, "what": "band alignment of amorphous Al₁O₀.₆N₀.₆ and monolayer MoTe₂, as the mean of 14 stacks", "method": "A stack is periodic, with one perfect trigonal prismatic sheet of 12 formula units between the two faces of a film of the insulator. The film was melted and quenched alone by the learned potential PET-MAD, with every mass set to 25 u, and four hydrogens on each face, which extra anions balance (two H₂O in an oxide). Restraints kept it within 21 Å, the anions apart, and each hydrogen on an anion near its face. That potential, with D3's dispersion, laid the sheet on the film and set the stack's height. Then r²SCAN+rVV10 relaxed its atoms for up to about eight steps at Γ, and r²SCAN at one other k-point lined up the sheet and the film's middle by the potentials at their atoms. The insulator's edges are medians over 6 cells of the glass alone, which PET-MAD quenched and r²SCAN relaxed. They are from PBE0 with 1/ε∞ of exact exchange, in one snapshot of PET-MAD's zero-point and 300 K vibrations. The sheet is cut from the 2H crystal, as r²SCAN+rVV10 relaxes that. Its edges are the free sheet's in HSE06, each moved as spin–orbit coupling moves r²SCAN's. The code is our DFT code, but for the crystal, the spin–orbit shifts and the glass's ε∞, which are VASP's. VASP is version 6.6.1, in our patched build r9 for the channel, and our patched build r10 for the permittivity. Stacks and cells of the glass are tested by their structures, with limits of our own, and those that fail are left out of the means. A stack fails if its film flew apart in the melt, if its film is polarised, if it holds a molecule of N₂, or if it partly crystallised. A cell of the glass fails for either of the last two reasons, and also counts as partly crystallised if neighbouring cations' bond-order vectors q₆ overlap by over 0.5 on average. One with a bond between two anions is also run in r²SCAN on 2×2×2 k-points, and fails unless it has a gap of at least 0.5 eV there. Any that fail several tests are counted under only one. The method's own check against measurements was made without these tests. A film counts as polarised if its ions' formal charges, such as −2 for O, add up to a dipole of over 15 e Å, or if its potential varies by over 1 eV with depth. That potential is r²SCAN's at the atoms, less the bulk glass's, averaged over each of six layers 3 Å deep, and without the part that the two surfaces share in the median of this design's films. PET-MAD gives forces in two ways, as the gradient of its energy and by a quicker direct prediction, which needn't agree with it. The glass alone was quenched with the gradient. The stacks, and the glasses in the method's own check against measurements, were quenched with the direct forces. The optical permittivity is from r²SCAN in VASP.", "check_against_measurements": {"summary": "This method failed its check, against 20 barriers for holes by photoemission on MoS₂ and WS₂ of one or more layers. A change of insulator was 1.31 eV off (root mean square), where 0.5 was allowed and predicting no change gives 1.28. The values were 1.0 eV off, and the worst, one each of TiO₂ and ZnO, 2.5 eV. Three changes of channel on silica were 0.95 eV off, against 0.57. Six conduction edges by internal photoemission were from 0.4 eV too low to 1.4 eV too high. These figures are from before hydrogen was tethered to the anions in the melt. The channel's gap, which the barrier for electrons subtracts, is unchecked, as are the density, the permittivity and the bonds.", "properties": {}}, "caveats": ["A stack has a gap if r²SCAN gives it over 0.3 eV at its one k-point. The others are averaged in, and the mean is unsound if they are the majority.", "By our own rule, a cell is partly crystallised if its cations' strongest Bragg peak is over half a perfect crystal's. Glassy ones have 0.15 to 0.4 of it, and some lie between.", "The hybrid's gaps of these glasses can miss those of real films by about 2 eV either way. Silica's is 9.9 eV against a measured 8.9 (Afanas'ev and Stesmans, 2000).", "The quick quench leaves defects in some films, such as molecules of water, or silicon with under four anions."], "caution": "Some of these results are doubtful; see the notes after them.", "percent_of_stacks_with_a_gap": 100.0, "channel_gap_ev": 1.373, "values": {"electron_barrier_ev": 1.268, "hole_barrier_ev": 2.358, "insulator_gap_ev": 4.998, "density_g_cm3": 3.007, "optical_permittivity": 3.534}, "standard_errors_of_sampling": {"electron_barrier_ev": 0.107, "hole_barrier_ev": 0.118, "insulator_gap_ev": 0.116, "density_g_cm3": 0.029, "optical_permittivity": 0.027}, "standard_deviation_between_stacks_ev": 0.318, "with_the_glass_edges_from": {"r2scan": {"electron_barrier_ev": 0.798, "hole_barrier_ev": 1.119}, "hse06": {"electron_barrier_ev": 0.953, "hole_barrier_ev": 1.782}, "dielectric_dependent_pbe0_at_rest": {"electron_barrier_ev": 1.377, "hole_barrier_ev": 2.36}}, "tests_of_the_structures": {"stacks": {"calculated": 16, "passed": 14, "polarised": 2}, "cells_of_the_glass": {"calculated": 6, "passed": 6}}, "estimate_for_four_sheets": {"how": "No such stack was calculated. Four free sheets' edges are placed by the potentials at their outermost sheet's atoms, in the monolayer's line-up. They are from a 6×6 k-mesh, which can widen the gap by about 0.1 eV.", "electron_barrier_ev": 1.288, "hole_barrier_ev": 2.351, "channel_gap_ev": 1.36}, "definitions": "The barrier for holes is the channel's valence edge less the insulator's, and that for electrons is the insulator's conduction edge less the channel's. By our own rule, the glass's valence edge passes over one filled level for every 20 anions, which in oxides usually puts it 0.2 to 0.7 eV under the highest, and with nitrogen can put it further. Its conduction edge passes over up to as many empty levels that are spread over fewer than ten atoms.", "notes_on_the_results": {"caveats": ["The barriers rest on the dipoles of the film's faces, which the potential and the assumed amount of hydrogen set, and the standard errors leave that out. The potential feels no long-range field, and nothing keeps a film unpolarised. So a stack's barriers are for the film's middle, between faces whose own can differ by up to 1 eV in the stacks that count. An insulator that is grown on a sheet may meet it quite differently, and its screening of the sheet's gap isn't included."]}, "run_times": ["r²SCAN and HSE06 on the channel in our DFT code, 2 runs (3 to 12 atoms): 17 to 235 s each on 16 vCPUs (AMD EPYC, Intel Xeon).", "melt and quench of the film with PET-MAD, 16 runs (196 atoms): 1,277 to 6,641 s each on 4 vCPUs (AMD EPYC, Intel Xeon).", "relaxation of the sheet on the film with PET-MAD and D3, 16 runs (232 atoms): 444 to 1,303 s each on 4 vCPUs (AMD EPYC).", "r²SCAN+rVV10 relaxation of the stack in our DFT code, 16 runs (232 atoms): 84 to 193 s each on 16 vCPUs (AMD EPYC, Intel Xeon).", "melt, quench and vibrations of the glass with PET-MAD, on its energy's gradient, 6 runs (132 atoms): 3,663 to 5,017 s each on 4 vCPUs (Intel Xeon).", "r²SCAN relaxation of the glass in our DFT code, 6 runs (132 atoms): 74 to 415 s each on 16 vCPUs (AMD EPYC, Intel Xeon).", "levels of the glass in our DFT code, once with HSE06 and twice with dielectric-dependent PBE0, 6 runs (132 atoms): 124 to 283 s each on 16 vCPUs (AMD EPYC)."]}